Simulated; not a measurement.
{"formula": "MoCoRu2", "space_group": "P4/mmm", "property": "magnetocrystalline anisotropy and orbital moments", "method": {"name": "r²SCAN with spin–orbit coupling, in the projected form, by second variation, summed by tetrahedra", "program": "dft", "known_error": "On 20 ferromagnetic metals in our tests, given their measured structures and orders, it had the measured easy direction for 16 and the anisotropy constant within a factor of two for 10, but another order can reverse its sign. r²SCAN has no unique form for spins that can tilt. On 60 random magnets with small cells, in the DFT code but with smearing, older PAW data and coarser k-meshes, the spin–orbit part in its multicollinear form, which we trust less, differed from the projected form's by a median of 21%, and had the other sign for 6. In the projected form, second variation came within 10% of self-consistent runs for 56 of the 58 of those that had both."}, "notes": ["The anisotropy is for 0 K, and includes the dipolar energy. We haven't tested the orbital moments against measurements.", "The remaining notes are on the crystal's structure and ground state.", "r²SCAN puts the magnetic metals Cr, Fe and Co too low in energy beside many of their compounds, so one that has been made can seem unstable, most of all where that element is among its competing phases.", "r²SCAN can give a metal moments that are too large, or that the real one lacks, and can choose the wrong order."], "caution": "The crystal's structure or ground state is in some doubt; see the notes after the results.", "values": {"anisotropy_constant_MJ_per_m3": 0.35, "anisotropy_energy_meV_per_magnetic_atom": 0.12, "easy_axis": "b", "hard_axis": "c", "direction_is_clear_of_the_k_point_error": true, "orbital_moments_μB": {"spins along b": {"Co": 0.062, "Ru": 0.027}, "spins along a": {"Co": 0.064, "Ru": 0.019}}}, "structure": {"cell": {"a": 3.778, "c": 3.717}, "sites": [["Mo", "1a", 0, 0, 0], ["Co", "1c", 0.5, 0.5, 0], ["Ru", "2e", 0, 0.5, 0.5]], "relaxed_in": "r²SCAN", "starting_structure": "a calculated one from the Alexandria database"}, "ground_state": {"method": "r²SCAN", "program": "dft", "energy_above_hull_meV_per_atom": 109, "magnetic_order": "antiferromagnetic"}, "notes_on_the_results": {"notes": ["In the calculated order, spins are parallel out to 3.72 Å, and opposed in half of the Co–Co pairs at 3.78 Å and in half at 5.30 Å. The real crystal's pattern can be another.", "Spin–orbit coupling is added to the collinear state by second variation. In r²SCAN the spin moments within atomic spheres are Co ±1.30; Ru ±0.19 and 0.00 μB.", "The easiest direction is b. Spins along a cost 0.118 meV per magnetic atom more, and along c, the hardest, 0.156. The barrier between the first two is K = 0.355 MJ/m³, to within about 0.029 from the k-points and how they are summed. The order has less symmetry than the crystal, and this is for the domain whose spins are reversed by the shortest step along b and kept by that along a.", "In meV per magnetic atom, the energy along a less that along b is made of +0.126 from spin–orbit coupling in second variation with smearing, −0.004 from removing the smearing and −0.004 from the dipolar fields between the atoms (without a sample's shape). Half the change in each element's spin–orbit energy is Mo +0.000, Co +0.174, Ru −0.049. That splits what two elements cause together equally between them, and would add up to the first part if second order were exact.", "Orbital moments are means over a site's atoms, projected on orthogonalised (Löwdin) atomic orbitals, in second variation, and positive where parallel to the atom's spin.", "The dipolar part is summed over the spin density of the run without spin–orbit coupling. It leaves out each atom's field on itself, taking an atom to be all the points that lie nearest to it. With touching spheres as the atoms, it would be −0.005 meV per magnetic atom, in place of −0.004.", "In its projected form, r²SCAN sees the spin density only along the direction that is being tested, so a tilt of the spins away from that direction has no exchange field.", "The finest k-mesh has 3,920 points. The directions' energies are summed on it by tetrahedra, which have no smearing but converge more slowly with the k-mesh. The density, the spin and orbital moments and the elements' shares have a Gaussian smearing of 0.1 eV. The PAW data and the cutoff, of 561 eV, are the defaults of the DFT code.", "The remaining notes are on the crystal's structure and ground state.", "In its magnetic order, a distortion strains the crystal by up to 0.7%, which is averaged out in the structure that is given."]}, "run_times": {"this_property": ["r²SCAN single point (8 atoms, 490 k-points, spin-polarised): 50 s on 4 vCPUs (Intel Xeon).", "NumPy and SciPy, dipolar sum over the spin density: 4 s on 4 vCPUs (Intel Xeon).", "r²SCAN single point with force-theorem magnetic anisotropy, continued from the converged state (8 atoms, 490 k-points, 3,920-point k-mesh for the non-self-consistent bands, spin-polarised): 6.6 min on 4 vCPUs (Intel Xeon).", "Together these used 30 vCPU-minutes."]}}